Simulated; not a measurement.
{"formula": "Mg2SnN", "space_group": "P6_3/mmc", "property": "Bader charges", "method": {"name": "r²SCAN, with Bader's analysis of the density", "program": "our DFT code", "known_error": "In our tests on over 100 crystals, our DFT code's and VASP's mean charges of an element differed by 0.01 e in the median, and by about 0.3 e at most, in perchlorates, where our DFT code's match a calculation with all the electrons."}, "notes": ["A Bader charge is not an oxidation state: in a salt it's usually smaller, and in an alloy it also counts how the atoms share the space.", "Our own script averages the atoms' charges, and gives any maximum of the density on a bond between two like atoms of a non-metal or metalloid to those atoms.", "Electrons between the atoms, as in an electride, count as an atom's unless the density has a maximum there.", "The values leave out spin–orbit coupling."], "structure": {"cell": {"a": 3.225, "c": 15.002}, "sites": [["Mg", "4f", "1/3", "2/3", 0.5679], ["Sn", "2c", "1/3", "2/3", 0.25], ["N", "2a", 0, 0, 0]], "relaxed_in": "r²SCAN", "starting_structure": "a calculated one, made by putting other elements into a structure from the Materials Project or the Crystallography Open Database and relaxing it with the learned potential PET-OMat"}, "values": {"mean_charges_e": {"Mg": 1.65, "Sn": -0.81, "N": -2.5}, "mean_basin_volumes_Å3": {"Mg": 5.8, "Sn": 35.1, "N": 20.9}}, "ground_state": {"method": "r²SCAN", "program": "our DFT code", "energy_above_hull_meV_per_atom": 58, "magnetic_order": "none"}, "run_times": {"this_property": ["Our DFT code, r²SCAN single point with Bader charges (8 atoms, 900 k-points): 13 s on 4 vCPUs (AMD EPYC)."]}}